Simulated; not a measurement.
{"formula": "EuGdRuH6", "space_group": "F-43m", "property": "magnetic ground state among collinear orders", "method": {"name": "r²SCAN", "program": "dft", "known_error": "On compounds whose moments are Eu's in our tests, it told rightly whether a magnet has a net moment or is an antiferromagnet in 40 of 65, gave a net moment to 25 of the 51 antiferromagnets, and gave moments to all 6 that have no magnetic order. Its competing phases and elements may have used any of our builds. Put on one zero, their energies agreed within 0.13 meV per atom in nine of ten, but about one magnetic run in fifty ended in another state."}, "notes": ["The moments are spins alone, and a site's is that within a sphere whose radius is about 0.4 of its atom's shortest bond.", "The polarisation is averaged over about 0.1 eV.", "Eu's filled 4f levels lie too high, and can add states of one spin at the Fermi level, so the polarisation may be far too large.", "r²SCAN puts Eu's filled 4f levels too high, which narrows the gap of a compound of divalent Eu or closes it, and its volume can be 5% too small.", "r²SCAN can choose the wrong magnetic order in a metal."], "caution": "Some of these results are doubtful; see the notes after them.", "structure": {"cell": {"a": 7.292}, "sites": [["Eu", "4a", 0, 0, 0], ["Gd", "4b", 0.5, 0.5, 0.5], ["Ru", "4c", 0.25, 0.25, 0.25], ["H", "24g", 0.0128, 0.25, 0.25]], "relaxed_in": "r²SCAN", "starting_structure": "a calculated one, made by putting other elements into a structure from the Materials Project or the Crystallography Open Database and relaxing it with the learned potential PET-OMat"}, "values": {"magnetic_order": "ferromagnetic", "kind_of_order_is_decided_in_this_method": true, "net_moment_μB_per_formula_unit": 14.73, "magnetisation_T": 1.77, "site_moments_μB": {"Eu": 6.71, "Gd": 7.11, "Ru": 0.07}, "spin_polarisation_at_fermi_level_percent": 29, "list_of_orders": [{"order": "parallel spins", "energy_meV_per_magnetic_atom": 0}, {"order": "spins opposed in 1/6 of the Eu–Gd pairs at 3.65 Å", "energy_meV_per_magnetic_atom": 22}, {"order": "spins opposed in 1/3 of the Eu–Gd pairs at 3.65 Å", "energy_meV_per_magnetic_atom": 46}, {"order": "spins opposed in half of the Eu–Gd pairs at 3.65 Å", "energy_meV_per_magnetic_atom": 47}, {"order": "Eu opposed to Gd (spins opposed in all of the Eu–Gd pairs at 3.65 Å)", "energy_meV_per_magnetic_atom": 68}]}, "ground_state": {"method": "r²SCAN", "program": "dft", "energy_above_hull_meV_per_atom": 30}, "notes_on_the_results": {"notes": ["By their coarse meshes of k-points, the list's energies can be several meV off.", "This is the lowest state found from seven collinear starts. The list's distances and energies, per Eu or Gd atom, are from rougher runs with fewer k-points, on the structure relaxed from parallel spins. With the two compared states relaxed and with the full k-points, the best other state of short period (spins opposed in 1/3 of the pairs at 3.65 Å) lies 45 meV per Eu or Gd atom higher. An order that turns over less often, as with two layers up and two down, or unevenly, as with one spin in four, lies closer to parallel spins, at +21 meV per Eu or Gd atom with the full k-points, but isn't counted as the best other state. The list leaves out further states, from +54 up.", "It isn't a half-metal: the minority spin has a gap of 2.59 eV, but the Fermi level lies 0.25 eV above it."]}}